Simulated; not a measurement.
{"formula": "ScMn6Ge6", "space_group": "P6/mmm", "property": "vacancy", "of": {"defect": "Sc vacancy", "charge": 0}, "method": {"name": "r²SCAN supercell, relaxed in a fixed cell", "program": "dft", "known_error": "In 25 pure metals the vacancy's energy was 0.3 eV from the measured one on average and up to 1.1 eV off; no alloy or metallic compound was checked, and of magnetic compounds only two oxides, whose O vacancies were 0.3 and 0.9 eV too high."}, "notes": ["It is in an antiferromagnetic supercell of 104 atoms that repeats every 10.2 Å.", "In the compound the chemical potential of Sc is at most its element's, and wherever it is lower, the vacancy costs less by as much.", "The remaining notes are on the crystal's structure and ground state.", "r²SCAN can give a metal moments that are too large, or that the real one lacks, and can choose the wrong order."], "values": {"formation_energy_with_its_atom_put_in_its_element_eV": 3.51, "the_same_with_no_atom_moved_eV": 3.92, "element_as": "hcp Sc (space group P6_3/mmc, ferromagnetic in r²SCAN, unlike the real metal; the moments lower that metal by about 40 meV per Sc atom)", "change_of_net_moment_muB": 0.0}, "structure": {"cell": {"a": 5.125, "c": 8.086}, "sites": [["Sc", "1a", 0, 0, 0], ["Mn", "6i", 0.5, 0, 0.2502], ["Ge", "2c", "1/3", "2/3", 0], ["Ge", "2d", "1/3", "2/3", 0.5], ["Ge", "2e", 0, 0, 0.3388]], "relaxed_in": "r²SCAN", "starting_structure": "a measured one from the Crystallography Open Database"}, "ground_state": {"method": "r²SCAN", "program": "dft", "energy_above_hull_meV_per_atom": 3, "magnetic_order": "antiferromagnetic"}, "notes_on_the_results": {"notes": ["Relaxing moves the nearest atoms: 8 Ge by 0.02 to 0.50 Å inwards; 12 Mn by 0.01 Å outwards.", "A learned potential (PET-OMat) gave DFT its first guess, and found no other low minimum by pushing the atoms around this vacancy. From the undistorted crystal, DFT reached the same energy."]}, "run_times": {"this_property": ["The learned potential PET-OMat, relaxations of a supercell with a vacancy (103 atoms, 1 defect position): 77 s on 16 vCPUs (AMD EPYC).", "r²SCAN relaxation in a fixed cell, 3 runs (18 k-points, spin-polarised): from 3.0 min (104 atoms, 4 steps) to 4.2 min (103 atoms, 7 steps) on 16 vCPUs (AMD EPYC), summing to 10 min.", "r²SCAN single point, 3 runs (spin-polarised): from 57 s (26 atoms, 576 k-points) to 8.3 min (103 atoms, 144 k-points) on 16 vCPUs (AMD EPYC), summing to 11 min.", "r²SCAN single point (26 atoms, 72 k-points, spin-polarised): 38 s on 4 vCPUs (AMD EPYC).", "Together these used 6.1 vCPU-hours.", "Its runs, timed or not, include those on the perfect crystal, but not any shared ones behind its element's energy."]}}